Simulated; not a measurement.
{"series": "A free film of Hf0.5Zr0.5O2, 6 layers of cations thick, with 4 in each, at its crystal's own lattice, with 2 × (H2O taken up) on each face of the cell, doped with 1 × (1 Sr for Hf and 1 O vacancy) in the cell", "what_changes": "the phase and its face", "about": "These values are gathered from the members' own records, and the series may have further members that aren't given here. A pair of members is compared in the methods that have both. The methods disagree on it if two put it in opposite orders, each by more than any stated margin, and it's otherwise too close to tell if one is within that margin. Signs are counted likewise. A percentage is null where the mean size is within the margin. Agreement between methods doesn't show that they're right.", "quantities": [{"quantity": "the segregation energy from the middle to the top layer, in eV for each atom of the first-named dopant", "methods_and_checks": ["Single points, in VASP unless another code is named, on r²SCAN+rVV10 structures that the learned potential PET-MAD searched, at 0 K with static nuclei. One-shot HSE06 is HSE06's energy and levels on r²SCAN+rVV10's orbitals, without self-consistency. Each member is in the lowest form that was found to keep its phase and its dopants' depth, and their sites in those needn't be alike. r²SCAN+rVV10's segregation energies, against 4 estimated from annealed surfaces (Y in ZrO2 and Al2O3, Ca in MgO and Mg in Al2O3): 143% off on average (our mark is 50%), and 3 are too large in size; 4 of 4 have the right sign. This missed our marks. Their trends across dopants, and the solution energies, are unchecked. A search with twice the effort, from another seed, found a lower form, by over 0.05 eV a cell, in 3 of 35 of the dopants' depths that keep their phase. The largest gain was 1.05 eV a cell, or 70% of their mean solution energy."], "members": [{"member": "monoclinic (P2₁/c), (-111)", "r²SCAN+rVV10": -2.23, "r²SCAN": -2.147, "PBEsol": -1.963, "LDA": -2.099, "one-shot HSE06": -2.072}, {"member": "tetragonal (P4₂/nmc), (101)", "note": "Its record lists doubts.", "r²SCAN+rVV10": -1.584, "r²SCAN": -1.475, "PBEsol": -1.202, "LDA": -1.202, "one-shot HSE06": -1.317}], "agreement": {"margin": 0.03, "all methods": {"on_each_member's_sign": {"agree": 2, "disagree": 0}, "on_each_pair's_order": {"agree": 1, "disagree": 0}}, "r²SCAN against r²SCAN+rVV10": {"on_each_member's_sign": {"agree": 2, "disagree": 0}, "on_each_pair's_order": {"agree": 1, "disagree": 0}, "mean_difference": 0.096, "mean_absolute_difference_as_percent_of_the_mean_size": 5.0, "mean_absolute_difference_in_changes_between_members_as_percent_of_their_mean_size": 4.0}, "PBEsol against r²SCAN+rVV10": {"on_each_member's_sign": {"agree": 2, "disagree": 0}, "on_each_pair's_order": {"agree": 1, "disagree": 0}, "mean_difference": 0.325, "mean_absolute_difference_as_percent_of_the_mean_size": 17.0, "mean_absolute_difference_in_changes_between_members_as_percent_of_their_mean_size": 17.8}, "LDA against r²SCAN+rVV10": {"on_each_member's_sign": {"agree": 2, "disagree": 0}, "on_each_pair's_order": {"agree": 1, "disagree": 0}, "mean_difference": 0.256, "mean_absolute_difference_as_percent_of_the_mean_size": 13.5, "mean_absolute_difference_in_changes_between_members_as_percent_of_their_mean_size": 38.9}, "one-shot HSE06 against r²SCAN+rVV10": {"on_each_member's_sign": {"agree": 2, "disagree": 0}, "on_each_pair's_order": {"agree": 1, "disagree": 0}, "mean_difference": 0.213, "mean_absolute_difference_as_percent_of_the_mean_size": 11.1, "mean_absolute_difference_in_changes_between_members_as_percent_of_their_mean_size": 16.9}}}, {"quantity": "the segregation energy from the middle to the second layer, in eV for each atom of the first-named dopant", "methods_and_checks": ["Single points, in VASP unless another code is named, on r²SCAN+rVV10 structures that the learned potential PET-MAD searched, at 0 K with static nuclei. One-shot HSE06 is HSE06's energy and levels on r²SCAN+rVV10's orbitals, without self-consistency. Each member is in the lowest form that was found to keep its phase and its dopants' depth, and their sites in those needn't be alike. r²SCAN+rVV10's segregation energies, against 4 estimated from annealed surfaces (Y in ZrO2 and Al2O3, Ca in MgO and Mg in Al2O3): 143% off on average (our mark is 50%), and 3 are too large in size; 4 of 4 have the right sign. This missed our marks. Their trends across dopants, and the solution energies, are unchecked. A search with twice the effort, from another seed, found a lower form, by over 0.05 eV a cell, in 3 of 35 of the dopants' depths that keep their phase. The largest gain was 1.05 eV a cell, or 70% of their mean solution energy."], "members": [{"member": "monoclinic (P2₁/c), (-111)", "r²SCAN+rVV10": -0.188, "r²SCAN": -0.146, "PBEsol": -0.214, "LDA": -0.303, "one-shot HSE06": -0.173}, {"member": "tetragonal (P4₂/nmc), (101)", "note": "Its record lists doubts.", "r²SCAN+rVV10": -0.582, "r²SCAN": -0.505, "PBEsol": -0.445, "LDA": -0.544, "one-shot HSE06": -0.424}], "agreement": {"margin": 0.03, "all methods": {"on_each_member's_sign": {"agree": 2, "disagree": 0}, "on_each_pair's_order": {"agree": 1, "disagree": 0}}, "r²SCAN against r²SCAN+rVV10": {"on_each_member's_sign": {"agree": 2, "disagree": 0}, "on_each_pair's_order": {"agree": 1, "disagree": 0}, "mean_difference": 0.0595, "mean_absolute_difference_as_percent_of_the_mean_size": 15.5, "mean_absolute_difference_in_changes_between_members_as_percent_of_their_mean_size": 8.9}, "PBEsol against r²SCAN+rVV10": {"on_each_member's_sign": {"agree": 2, "disagree": 0}, "on_each_pair's_order": {"agree": 1, "disagree": 0}, "mean_difference": 0.0555, "mean_absolute_difference_as_percent_of_the_mean_size": 21.2, "mean_absolute_difference_in_changes_between_members_as_percent_of_their_mean_size": 41.4}, "LDA against r²SCAN+rVV10": {"on_each_member's_sign": {"agree": 2, "disagree": 0}, "on_each_pair's_order": {"agree": 1, "disagree": 0}, "mean_difference": -0.0385, "mean_absolute_difference_as_percent_of_the_mean_size": 19.9, "mean_absolute_difference_in_changes_between_members_as_percent_of_their_mean_size": 38.8}, "one-shot HSE06 against r²SCAN+rVV10": {"on_each_member's_sign": {"agree": 2, "disagree": 0}, "on_each_pair's_order": {"agree": 1, "disagree": 0}, "mean_difference": 0.0865, "mean_absolute_difference_as_percent_of_the_mean_size": 22.5, "mean_absolute_difference_in_changes_between_members_as_percent_of_their_mean_size": 36.3}}}, {"quantity": "the segregation energy from the second to the top layer, in eV for each atom of the first-named dopant", "methods_and_checks": ["Single points, in VASP unless another code is named, on r²SCAN+rVV10 structures that the learned potential PET-MAD searched, at 0 K with static nuclei. One-shot HSE06 is HSE06's energy and levels on r²SCAN+rVV10's orbitals, without self-consistency. Each member is in the lowest form that was found to keep its phase and its dopants' depth, and their sites in those needn't be alike. r²SCAN+rVV10's segregation energies, against 4 estimated from annealed surfaces (Y in ZrO2 and Al2O3, Ca in MgO and Mg in Al2O3): 143% off on average (our mark is 50%), and 3 are too large in size; 4 of 4 have the right sign. This missed our marks. Their trends across dopants, and the solution energies, are unchecked. A search with twice the effort, from another seed, found a lower form, by over 0.05 eV a cell, in 3 of 35 of the dopants' depths that keep their phase. The largest gain was 1.05 eV a cell, or 70% of their mean solution energy."], "members": [{"member": "monoclinic (P2₁/c), (-111)", "r²SCAN+rVV10": -2.043, "r²SCAN": -2.001, "PBEsol": -1.75, "LDA": -1.796, "one-shot HSE06": -1.9}, {"member": "tetragonal (P4₂/nmc), (101)", "note": "Its record lists doubts.", "r²SCAN+rVV10": -1.002, "r²SCAN": -0.969, "PBEsol": -0.757, "LDA": -0.658, "one-shot HSE06": -0.893}], "agreement": {"margin": 0.03, "all methods": {"on_each_member's_sign": {"agree": 2, "disagree": 0}, "on_each_pair's_order": {"agree": 1, "disagree": 0}}, "r²SCAN against r²SCAN+rVV10": {"on_each_member's_sign": {"agree": 2, "disagree": 0}, "on_each_pair's_order": {"agree": 1, "disagree": 0}, "mean_difference": 0.0375, "mean_absolute_difference_as_percent_of_the_mean_size": 2.5, "mean_absolute_difference_in_changes_between_members_as_percent_of_their_mean_size": 0.9}, "PBEsol against r²SCAN+rVV10": {"on_each_member's_sign": {"agree": 2, "disagree": 0}, "on_each_pair's_order": {"agree": 1, "disagree": 0}, "mean_difference": 0.269, "mean_absolute_difference_as_percent_of_the_mean_size": 17.7, "mean_absolute_difference_in_changes_between_members_as_percent_of_their_mean_size": 4.6}, "LDA against r²SCAN+rVV10": {"on_each_member's_sign": {"agree": 2, "disagree": 0}, "on_each_pair's_order": {"agree": 1, "disagree": 0}, "mean_difference": 0.296, "mean_absolute_difference_as_percent_of_the_mean_size": 19.4, "mean_absolute_difference_in_changes_between_members_as_percent_of_their_mean_size": 9.3}, "one-shot HSE06 against r²SCAN+rVV10": {"on_each_member's_sign": {"agree": 2, "disagree": 0}, "on_each_pair's_order": {"agree": 1, "disagree": 0}, "mean_difference": 0.126, "mean_absolute_difference_as_percent_of_the_mean_size": 8.3, "mean_absolute_difference_in_changes_between_members_as_percent_of_their_mean_size": 3.3}}}, {"quantity": "the solution energy in the middle, against the dopants' and the host's own compounds, in eV for each atom of the first-named dopant", "methods_and_checks": ["Single points, in VASP unless another code is named, on r²SCAN+rVV10 structures that the learned potential PET-MAD searched, at 0 K with static nuclei. One-shot HSE06 is HSE06's energy and levels on r²SCAN+rVV10's orbitals, without self-consistency. Each member is in the lowest form that was found to keep its phase and its dopants' depth, and their sites in those needn't be alike. r²SCAN+rVV10's segregation energies, against 4 estimated from annealed surfaces (Y in ZrO2 and Al2O3, Ca in MgO and Mg in Al2O3): 143% off on average (our mark is 50%), and 3 are too large in size; 4 of 4 have the right sign. This missed our marks. Their trends across dopants, and the solution energies, are unchecked. A search with twice the effort, from another seed, found a lower form, by over 0.05 eV a cell, in 3 of 35 of the dopants' depths that keep their phase. The largest gain was 1.05 eV a cell, or 70% of their mean solution energy."], "members": [{"member": "monoclinic (P2₁/c), (-111)", "r²SCAN+rVV10": 1.658, "r²SCAN": 1.604, "PBEsol": 1.49, "LDA": 1.521, "one-shot HSE06": 1.56}, {"member": "tetragonal (P4₂/nmc), (101)", "note": "Its record lists doubts.", "r²SCAN+rVV10": 0.066, "r²SCAN": -0.03, "PBEsol": -0.102, "LDA": -0.11, "one-shot HSE06": -0.141}], "agreement": {"margin": 0.03, "all methods": {"on_each_member's_sign": {"agree": 1, "disagree": 1}, "on_each_pair's_order": {"agree": 1, "disagree": 0}}, "r²SCAN against r²SCAN+rVV10": {"on_each_member's_sign": {"agree": 1, "disagree": 0, "too_close_to_tell": 1}, "on_each_pair's_order": {"agree": 1, "disagree": 0}, "mean_difference": -0.075, "mean_absolute_difference_as_percent_of_the_mean_size": 8.7, "mean_absolute_difference_in_changes_between_members_as_percent_of_their_mean_size": 2.6}, "PBEsol against r²SCAN+rVV10": {"on_each_member's_sign": {"agree": 1, "disagree": 1}, "on_each_pair's_order": {"agree": 1, "disagree": 0}, "mean_difference": -0.168, "mean_absolute_difference_as_percent_of_the_mean_size": 19.5, "mean_absolute_difference_in_changes_between_members_as_percent_of_their_mean_size": 0.0}, "LDA against r²SCAN+rVV10": {"on_each_member's_sign": {"agree": 1, "disagree": 1}, "on_each_pair's_order": {"agree": 1, "disagree": 0}, "mean_difference": -0.157, "mean_absolute_difference_as_percent_of_the_mean_size": 18.2, "mean_absolute_difference_in_changes_between_members_as_percent_of_their_mean_size": 2.4}, "one-shot HSE06 against r²SCAN+rVV10": {"on_each_member's_sign": {"agree": 1, "disagree": 1}, "on_each_pair's_order": {"agree": 1, "disagree": 0}, "mean_difference": -0.152, "mean_absolute_difference_as_percent_of_the_mean_size": 17.7, "mean_absolute_difference_in_changes_between_members_as_percent_of_their_mean_size": 6.8}}}, {"quantity": "the solution energy in the top layer, against the dopants' and the host's own compounds, in eV for each atom of the first-named dopant", "methods_and_checks": ["Single points, in VASP unless another code is named, on r²SCAN+rVV10 structures that the learned potential PET-MAD searched, at 0 K with static nuclei. One-shot HSE06 is HSE06's energy and levels on r²SCAN+rVV10's orbitals, without self-consistency. Each member is in the lowest form that was found to keep its phase and its dopants' depth, and their sites in those needn't be alike. r²SCAN+rVV10's segregation energies, against 4 estimated from annealed surfaces (Y in ZrO2 and Al2O3, Ca in MgO and Mg in Al2O3): 143% off on average (our mark is 50%), and 3 are too large in size; 4 of 4 have the right sign. This missed our marks. Their trends across dopants, and the solution energies, are unchecked. A search with twice the effort, from another seed, found a lower form, by over 0.05 eV a cell, in 3 of 35 of the dopants' depths that keep their phase. The largest gain was 1.05 eV a cell, or 70% of their mean solution energy."], "members": [{"member": "monoclinic (P2₁/c), (-111)", "r²SCAN+rVV10": -0.573, "r²SCAN": -0.542, "PBEsol": -0.474, "LDA": -0.578, "one-shot HSE06": -0.513}, {"member": "tetragonal (P4₂/nmc), (101)", "note": "Its record lists doubts.", "r²SCAN+rVV10": -1.519, "r²SCAN": -1.505, "PBEsol": -1.304, "LDA": -1.312, "one-shot HSE06": -1.459}], "agreement": {"margin": 0.03, "all methods": {"on_each_member's_sign": {"agree": 2, "disagree": 0}, "on_each_pair's_order": {"agree": 1, "disagree": 0}}, "r²SCAN against r²SCAN+rVV10": {"on_each_member's_sign": {"agree": 2, "disagree": 0}, "on_each_pair's_order": {"agree": 1, "disagree": 0}, "mean_difference": 0.0225, "mean_absolute_difference_as_percent_of_the_mean_size": 2.2, "mean_absolute_difference_in_changes_between_members_as_percent_of_their_mean_size": 1.8}, "PBEsol against r²SCAN+rVV10": {"on_each_member's_sign": {"agree": 2, "disagree": 0}, "on_each_pair's_order": {"agree": 1, "disagree": 0}, "mean_difference": 0.157, "mean_absolute_difference_as_percent_of_the_mean_size": 15.0, "mean_absolute_difference_in_changes_between_members_as_percent_of_their_mean_size": 12.3}, "LDA against r²SCAN+rVV10": {"on_each_member's_sign": {"agree": 2, "disagree": 0}, "on_each_pair's_order": {"agree": 1, "disagree": 0}, "mean_difference": 0.101, "mean_absolute_difference_as_percent_of_the_mean_size": 10.1, "mean_absolute_difference_in_changes_between_members_as_percent_of_their_mean_size": 22.4}, "one-shot HSE06 against r²SCAN+rVV10": {"on_each_member's_sign": {"agree": 2, "disagree": 0}, "on_each_pair's_order": {"agree": 1, "disagree": 0}, "mean_difference": 0.06, "mean_absolute_difference_as_percent_of_the_mean_size": 5.7, "mean_absolute_difference_in_changes_between_members_as_percent_of_their_mean_size": 0.0}}}, {"quantity": "the change in the top's vacuum level over the bottom's, with the dopants in the top layer, in eV", "methods_and_checks": ["Single points, in VASP unless another code is named, on r²SCAN+rVV10 structures that the learned potential PET-MAD searched, at 0 K with static nuclei. One-shot HSE06 is HSE06's energy and levels on r²SCAN+rVV10's orbitals, without self-consistency. Each member is in the lowest form that was found to keep its phase and its dopants' depth, and their sites in those needn't be alike. It hasn't been checked against measurements. A search with twice the effort, from another seed, found a lower form, by over 0.05 eV a cell, in 3 of 35 of the dopants' depths that keep their phase. The largest gain was 1.05 eV a cell, or 70% of their mean solution energy. With hydrogen on the faces, the levels depend on which of several nearly tied arrangements is lowest. In 33 of our first 94 watered films with several forms, those within 0.1 eV of each other differed by over 0.5 eV in the vacuum's step, and by up to 1.9 eV, or 30% of an ionisation energy. A doped film often has several nearly tied forms, and which is lowest can change the vacuum's step by 1 eV, or as much as its whole size."], "members": [{"member": "monoclinic (P2₁/c), (-111)", "r²SCAN+rVV10": -0.76, "r²SCAN": -0.77, "PBEsol": -0.75, "LDA": -0.74}, {"member": "tetragonal (P4₂/nmc), (101)", "note": "Its record lists doubts.", "r²SCAN+rVV10": -1.69, "r²SCAN": -1.69, "PBEsol": -1.58, "LDA": -1.59}], "agreement": {"margin": 0.05, "all methods": {"on_each_member's_sign": {"agree": 2, "disagree": 0}, "on_each_pair's_order": {"agree": 1, "disagree": 0}}, "r²SCAN against r²SCAN+rVV10": {"on_each_member's_sign": {"agree": 2, "disagree": 0}, "on_each_pair's_order": {"agree": 1, "disagree": 0}, "mean_difference": -0.005, "mean_absolute_difference_as_percent_of_the_mean_size": 0.4, "mean_absolute_difference_in_changes_between_members_as_percent_of_their_mean_size": 1.1}, "PBEsol against r²SCAN+rVV10": {"on_each_member's_sign": {"agree": 2, "disagree": 0}, "on_each_pair's_order": {"agree": 1, "disagree": 0}, "mean_difference": 0.06, "mean_absolute_difference_as_percent_of_the_mean_size": 4.9, "mean_absolute_difference_in_changes_between_members_as_percent_of_their_mean_size": 10.8}, "LDA against r²SCAN+rVV10": {"on_each_member's_sign": {"agree": 2, "disagree": 0}, "on_each_pair's_order": {"agree": 1, "disagree": 0}, "mean_difference": 0.06, "mean_absolute_difference_as_percent_of_the_mean_size": 4.9, "mean_absolute_difference_in_changes_between_members_as_percent_of_their_mean_size": 8.6}}}]}